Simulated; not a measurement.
{"formula": "Na4NdHo3Te8", "space_group": "R-3m", "property": "effective masses", "method": {"name": "r²SCAN+rVV10 without spin–orbit coupling or phonons, as the bare bands' conductivity masses, averaged over each edge's carriers at 300 K", "program": "Our DFT code and BoltzTraP2 26.3.1", "known_error": "We have no test with 4f electrons in the core, and in our tests against HSE06 with spin–orbit coupling, r²SCAN's mean masses were 8% off for the electrons of 12 semiconductors and 13% off for the holes of nine, which were mostly too light."}, "notes": ["A carrier's mass is the harmonic mean over directions.", "The distance to the next band is the least at one k-point, among the states within 0.1 eV of the edge.", "Spin–orbit coupling on its heavy atoms can change the masses markedly.", "Real 4f levels, which are left out, can lie within the gap, and then take the place of a band edge.", "Spin–orbit coupling splits a degenerate valence top, and can make the holes' density-of-states mass lighter.", "The calculated cell is nearly 4 copies of a smaller one. That folds the bands, so the next band can be the same one, brought from another wavevector.", "The remaining notes are on the crystal's structure and ground state.", "Nd and Ho are calculated as trivalent, with their 4f electrons held in the core, so those moments and levels are left out. Their PAW files are pslibrary's, regenerated with an added f projector that was set by agreement with VASP.", "The gap in r²SCAN+rVV10 is typically 20 to 30% too narrow, by our tests.", "With spin–orbit coupling a gap in r²SCAN+rVV10 is usually too narrow, so it needn't be nearer the real one than the gap without.", "The ground state's values with spin–orbit coupling are our DFT code's without it, plus the changes that VASP finds in r²SCAN, since our DFT code can't add it with our PAW files that hold 4f electrons in the core."], "caution": "The crystal's structure or ground state is in some doubt; see the notes after the results.", "structure": {"cell": {"a": 8.815, "c": 22.284}, "sites": [["Na", "3a", 0, 0, 0], ["Na", "9e", 0.5, 0, 0], ["Nd", "3b", 0, 0, 0.5], ["Ho", "9d", 0.5, 0, 0.5], ["Te", "6c", 0, 0, 0.2443], ["Te", "18h", 0.1628, 0.8372, 0.0875]], "relaxed_in": "r²SCAN+rVV10", "starting_structure": "a calculated one from the Alexandria database"}, "values": {"electron_mass_mₑ": 0.48, "electron_masses_by_direction_mₑ": {"in the ab plane": 0.42, "along c": 0.67}, "electron_density_of_states_mass_mₑ": 1.1, "effective_density_of_conduction_states_at_300_K_per_cm3": 2.9e+19, "distance_to_the_next_conduction_band_eV": 0.0, "hole_mass_mₑ": 0.52, "hole_masses_by_direction_mₑ": {"in the ab plane": 0.37, "along c": 2.3}, "hole_density_of_states_mass_mₑ": 1.1, "effective_density_of_valence_states_at_300_K_per_cm3": 2.7e+19, "distance_to_the_next_valence_band_eV": 0.0}, "ground_state": {"method": "r²SCAN+rVV10", "program": "our DFT code", "energy_above_hull_meV_per_atom": 3, "magnetic_order_without_4f_moments": "none"}, "notes_on_the_results": {"notes": ["Two bands meet at the conduction bottom, to within 5 meV.", "Two bands meet at the valence top, to within 5 meV.", "The remaining notes are on the crystal's structure and ground state.", "The ground state's band edges weren't searched for again with spin–orbit coupling, so its gap with that may be too wide."]}, "run_times": {"this_property": ["Our DFT code, r²SCAN+rVV10 single point with band energies, 6 runs (16 atoms, 25 k-points): from 5 s (bands at 19 k-points) to 43 s (bands at 320 k-points) on 16 vCPUs, summing to 2.1 min.", "BoltzTraP2, band interpolation and Boltzmann transport (16 atoms, 6 bands, 610 irreducible k-points): 9 s on 4 vCPUs (Intel Xeon).", "Together these used 35 vCPU-minutes."]}}